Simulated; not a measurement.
{"material": "amorphous Si₉₁Zr₉ oxynitride with 39% N", "family": "silicate glasses and oxynitrides", "design": {"base": "Si", "second": "Zr", "second_percent": 9, "third": null, "third_percent": 0, "fourth": null, "fourth_percent": 0, "nitrogen": 39}, "nominal_atomic_percent": {"N": 24.41, "O": 38.18, "Si": 34.04, "Zr": 3.37}, "method": "One cell of this glass, which learned potentials quenched from the melt and DFT then relaxed. One cell's values scatter about the glass's. Springs kept the hot anions from pairing. So fast a quench leaves more disorder than a real glass has, and the composition may really crystallise or unmix. VASP then calculated the cells in r²SCAN+rVV10 at one k-point, without spin. A cell counts as relaxed if no force is over 0.15 eV/Å. A learned potential proposes how the ions follow a strain or a field, and directions in which it slides are pinned. That can leave one cell's modulus a fifth too high. The moduli are Voigt's averages, an upper bound. Neighbours are counted within 1.32 times the cation's usual distance to its three nearest anions, and their means are over the cations. The mean bond length averages each kind of bond's median. The formation energy is from the elements' crystals and molecules, whose runs had their own cutoff and k-meshes, with no correction. The electrons' responses are plain r²SCAN's. The spectrum is of independent electrons on a finer mesh, with the empty bands raised by HSE06's shift. Tauc's line is fitted where α is 30,000 to 200,000 per cm, and no gap is given where it ends well below the cells' lowest transitions. The index is at 633 nm, from ε∞ in a finite field, with that spectrum's dispersion.", "check_against_measurements": {"summary": "Against measurements on dense films and bulk glasses of oxides and oxynitrides, this method's mean error, and its root-mean-square error in a change, were: density 1% low and 5% (45 cases); Young's modulus 18% low and 21% (29 cases); index 1% high and 3% (34 cases); dielectric constant κ 3% low and 37% (76 cases); Tauc gap 13% low and 23% (31 cases, and 1 with no value). Over amorphous materials of all sorts, they were 1% high and 2% for 50 bond lengths, and 1% high and 13% for 53 coordination numbers. No formation energy or thermal conductivity was compared.", "properties": {"density": {"bar": "met", "least_change_taken_as_resolved": "12%"}, "Young's modulus": {"bar": "missed, with an error in a change of 21% (23% among films), against a bar of 11% and 64% for predicting no change", "least_change_taken_as_resolved": "26%"}, "refractive index": {"bar": "missed, with an error in a change of 4.1% among films, against a bar of 3.5% and 19% for predicting no change", "least_change_taken_as_resolved": "7%"}, "dielectric constant κ": {"bar": "missed, with an error in a change of 37% (45% among films), against a bar of 15% and 90% for predicting no change", "least_change_taken_as_resolved": "57%"}, "Tauc gap": {"bar": "missed, with an error in a change of 23%, against a bar of 9% and 39% for predicting no change", "least_change_taken_as_resolved": "26%"}, "mean bond length": {"bar": "missed, with an error in a change of 2.7% among films, against a bar of 2% and 22% for predicting no change", "least_change_taken_as_resolved": "4%"}, "mean coordination number": {"bar": "missed, with an error in a change of 13% (15% among films), against a bar of 10% and 69% for predicting no change", "least_change_taken_as_resolved": "17%"}}}, "atoms_in_the_cell": {"N": 24, "O": 38, "Si": 33, "Zr": 4}, "density_g_per_cm3": 2.988, "youngs_modulus_gpa": 122.188, "mean_coordination": 4.081, "mean_bond_length_angstrom": 1.727, "formation_energy_ev_per_atom": -2.217, "static_dielectric_constant": 6.715, "refractive_index": 1.778, "tauc_gap_ev": 4.345, "bulk_modulus_gpa": 84.538, "shear_modulus_gpa": 48.522, "electronic_dielectric_constant": 3.089, "hse06_gap_between_levels_at_gamma_ev": 4.299, "failures": [], "structure_from_the_learned_potential": {"cubic_cell_side_angstrom": 10.765, "positions_angstrom": {"N": [[7.169, 4.673, 3.681], [9.54, 7.911, 8.027], [4.61, 9.207, 6.677], [5.872, 3.604, 5.939], [7.373, 8.638, 6.653], [3.85, 7.951, 0.602], [7.22, 2.012, 8.377], [6.49, 6.948, 10.353], [9.327, 6.088, 6.104], [4.171, 5.346, 4.58], [3.029, 7.516, 3.254], [4.468, 1.949, 9.598], [7.566, 4.642, 0.359], [1.226, 0.581, 3.823], [5.696, 7.95, 4.312], [8.792, 7.33, 3.572], [1.642, 0.867, 9.193], [5.79, 4.142, 9.393], [5.313, 6.231, 2.182], [1.496, 6.83, 9.955], [10.705, 5.166, 8.264], [9.473, 1.281, 10.077], [3.297, 0.826, 7.317], [6.552, 8.587, 1.478]], "O": [[8.444, 0.566, 1.858], [9.241, 2.964, 1.418], [1.976, 9.602, 1.737], [0.506, 7.183, 2.263], [4.359, 3.566, 2.48], [7.691, 9.214, 9.615], [4.519, 9.627, 2.615], [0.671, 0.992, 1.045], [2.027, 8.948, 7.728], [10.505, 9.381, 5.22], [5.591, 6.502, 6.506], [9.096, 7.937, 0.735], [9.317, 0.707, 4.357], [7.979, 2.503, 5.814], [3.805, 4.697, 7.283], [8.88, 10.652, 7.814], [9.131, 5.657, 1.977], [1.791, 4.051, 9.902], [6.946, 2.004, 0.25], [3.015, 1.212, 2.344], [2.09, 5.001, 2.904], [3.861, 5.501, 10.43], [5.872, 0.884, 6.394], [3.861, 0.446, 4.779], [0.077, 9.757, 10.203], [7.058, 2.092, 3.526], [0.339, 3.972, 5.915], [8.002, 5.636, 8.551], [9.779, 4.661, 3.992], [0.604, 0.784, 6.369], [0.894, 6.397, 4.748], [2.809, 2.893, 4.452], [10.367, 5.03, 0.061], [1.653, 2.905, 7.617], [3.94, 9.959, 9.288], [3.873, 7.441, 8.721], [7.036, 10.209, 3.726], [9.848, 2.513, 7.812]], "Si": [[7.562, 8.23, 0.146], [8.244, 9.134, 8.075], [4.434, 0.144, 6.26], [5.44, 7.341, 0.894], [3.211, 6.931, 10.144], [0.793, 5.271, 9.779], [3.34, 4.173, 3.585], [8.536, 5.608, 3.566], [5.825, 8.084, 6.072], [4.878, 5.038, 6.135], [0.01, 0.192, 4.943], [3.63, 8.887, 8.059], [8.515, 1.678, 0.681], [9.335, 6.157, 7.804], [8.835, 1.413, 8.484], [6.031, 9.135, 3.032], [9.118, 4.456, 0.825], [6.116, 2.477, 9.638], [2.801, 1.346, 3.968], [3.293, 8.718, 2.029], [9.667, 7.255, 2.088], [3.445, 0.723, 9.071], [0.321, 0.593, 10.278], [1.628, 0.363, 2.16], [7.994, 0.73, 3.416], [1.672, 1.273, 7.482], [6.912, 5.366, 9.749], [4.572, 6.754, 3.673], [0.206, 3.641, 7.478], [6.65, 2.264, 6.782], [7.073, 3.301, 4.681], [1.637, 6.531, 3.288], [10.559, 5.295, 5.241]], "Zr": [[6.049, 4.387, 1.883], [9.068, 8.086, 5.502], [3.668, 3.951, 9.109], [0.601, 8.4, 8.949]]}}, "structure_relaxed_by_dft": {"cubic_cell_side_angstrom": 10.751, "positions_angstrom": {"N": [[7.165, 4.674, 3.703], [9.521, 7.9, 7.998], [4.604, 9.195, 6.669], [5.86, 3.609, 5.955], [7.36, 8.631, 6.641], [3.845, 7.935, 0.601], [7.21, 2.001, 8.382], [6.495, 6.931, 10.343], [9.304, 6.077, 6.059], [4.167, 5.34, 4.579], [3.023, 7.503, 3.242], [4.452, 1.937, 9.605], [7.531, 4.587, 0.316], [1.236, 0.592, 3.817], [5.697, 7.94, 4.305], [8.792, 7.339, 3.572], [1.634, 0.866, 9.178], [5.764, 4.12, 9.344], [5.319, 6.218, 2.181], [1.495, 6.824, 9.942], [10.691, 5.176, 8.24], [9.452, 1.267, 10.075], [3.296, 0.826, 7.313], [6.55, 8.581, 1.476]], "O": [[8.449, 0.567, 1.87], [9.219, 2.974, 1.43], [1.969, 9.596, 1.727], [0.497, 7.132, 2.249], [4.372, 3.552, 2.486], [7.676, 9.214, 9.594], [4.516, 9.604, 2.606], [0.669, 1.004, 1.046], [2.023, 8.931, 7.707], [10.529, 9.366, 5.205], [5.582, 6.494, 6.501], [9.097, 7.948, 0.721], [9.309, 0.702, 4.37], [7.982, 2.516, 5.826], [3.768, 4.715, 7.281], [8.891, 10.638, 7.793], [9.031, 5.677, 1.956], [1.762, 4.048, 9.912], [6.928, 1.975, 0.26], [3.026, 1.218, 2.333], [2.096, 4.979, 2.89], [3.859, 5.477, 10.422], [5.874, 0.882, 6.393], [3.877, 0.441, 4.765], [0.084, 9.736, 10.191], [7.053, 2.096, 3.539], [0.31, 3.942, 5.902], [7.978, 5.629, 8.512], [9.806, 4.679, 3.932], [0.601, 0.803, 6.361], [0.928, 6.374, 4.757], [2.828, 2.886, 4.462], [10.317, 5.071, 0.061], [1.665, 2.92, 7.618], [3.934, 9.93, 9.277], [3.874, 7.414, 8.71], [7.031, 10.199, 3.732], [9.847, 2.501, 7.821]], "Si": [[7.552, 8.228, 0.142], [8.233, 9.124, 8.057], [4.433, 0.144, 6.255], [5.438, 7.328, 0.89], [3.206, 6.91, 10.135], [0.774, 5.277, 9.773], [3.344, 4.166, 3.588], [8.525, 5.615, 3.584], [5.82, 8.074, 6.062], [4.859, 5.035, 6.14], [0.027, 0.201, 4.939], [3.628, 8.858, 8.044], [8.503, 1.679, 0.69], [9.31, 6.151, 7.763], [8.823, 1.405, 8.481], [6.03, 9.125, 3.028], [9.078, 4.461, 0.818], [6.096, 2.464, 9.64], [2.815, 1.343, 3.96], [3.283, 8.704, 2.023], [9.645, 7.248, 2.077], [3.438, 0.71, 9.067], [0.317, 0.59, 10.269], [1.632, 0.373, 2.154], [7.988, 0.736, 3.426], [1.674, 1.282, 7.475], [6.883, 5.348, 9.707], [4.57, 6.746, 3.667], [0.204, 3.641, 7.475], [6.642, 2.267, 6.792], [7.062, 3.31, 4.698], [1.641, 6.511, 3.28], [10.555, 5.28, 5.219]], "Zr": [[6.054, 4.371, 1.891], [9.059, 8.102, 5.486], [3.634, 3.932, 9.094], [0.597, 8.382, 8.923]]}}, "run_times": ["melt and quench on the learned potential PET-MAD-S 1.6 (with VASP's single points, to correct its pressure), 6 runs (96 to 99 atoms): 3,021 to 7,133 s each on 4 vCPUs (AMD EPYC, Intel Xeon).", "r²SCAN+rVV10 relaxation in VASP, 6 runs (96 to 99 atoms): 224 to 471 s each on 16 vCPUs (AMD EPYC, Intel Xeon).", "r²SCAN response to a field in VASP, 4 runs (96 to 99 atoms): 612 to 1,815 s each on 16 vCPUs (AMD EPYC, Intel Xeon).", "r²SCAN+rVV10 force constants in VASP, 4 runs (96 to 99 atoms): 315 to 1,145 s each on 16 vCPUs (AMD EPYC, Intel Xeon).", "r²SCAN+rVV10 elastic constants in VASP, 6 runs (96 to 99 atoms): 576 to 1,153 s each on 16 vCPUs (AMD EPYC, Intel Xeon).", "HSE06 levels in VASP, 4 runs (96 to 99 atoms): 94 to 166 s each on 16 vCPUs (AMD EPYC, Intel Xeon).", "r²SCAN optical spectrum in VASP, 4 runs (96 to 99 atoms): 289 to 758 s each on 16 vCPUs (AMD EPYC, Intel Xeon)."]}